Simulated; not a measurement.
{"formula": "Ba2Pt4ZnSb3", "space_group": "P-4m2", "property": "orbital make-up of the electronic states", "method": {"name": "r²SCAN, with Löwdin's projections of the states", "program": "our DFT code", "known_error": "In our tests on 61 crystals, our DFT code and VASP agreed within 0.05 eV on a centre and 1 point on a share nine times in ten, but another choice of orbitals often changes a share by 10 to 60% of itself, and typically moves a centre by 0.1 eV, or by 0.3 for an early metal's d and 0.7 for a metal's p."}, "notes": ["Our DFT code projects the states on free atoms' orbitals, made orthogonal by Löwdin's method, and our own script averages over energy, so counts and shares are approximate.", "A shell's centre is the mean energy of the middle 80% of its filled states, over all its element's atoms, and its marks are the means around their 10% and 90% points. Its count includes its share of the bonds, so a formally empty shell has one too.", "In our tests against measurement (in arXiv:1505.05245 and arXiv:2007.11150), r²SCAN put the d states of Zn and Cd 1.6 to 3.2 eV too high.", "Energies are from the Fermi level, and states are counted down to −12 eV, or −17 for Ba 5p, Zn 3d, Sb 5s and Sb 5p. A shell may have gaps between its marks, so its centre is a mean and needn't be a level. Weight in a distant band can pull a mark far out, and the centre too.", "Densities of states are of both spins, and are converged to about 5%, except beside narrow peaks and in dips. Those at the Fermi level are averaged over about 0.1 eV, so beside a steep edge they take in its tail.", "The rest of the states lies in shells that aren't named, such as most elements' outer s, or in no orbital, as between the atoms. Most metals' empty p shells aren't projected on, so their neighbours' counts and shares take in part of that weight.", "The empty d shell of Ba is projected on for the shares, and not for the counts.", "The d shell of Ba is wide enough to take in part of the neighbours' states, so its weight at the Fermi level can be too high.", "These states are calculated without spin–orbit coupling, which would split Ba 5p, Pt 5d and Sb 5p."], "structure": {"cell": {"a": 4.724, "c": 10.5}, "sites": [["Ba", "2g", 0, 0.5, 0.2522], ["Pt", "1a", 0, 0, 0], ["Pt", "1b", 0.5, 0.5, 0], ["Pt", "2g", 0, 0.5, 0.6157], ["Zn", "1c", 0.5, 0.5, 0.5], ["Sb", "1d", 0, 0, 0.5], ["Sb", "2g", 0, 0.5, 0.8749]], "relaxed_in": "r²SCAN", "starting_structure": "a calculated one from the Alexandria database"}, "values": {"filled_shells": {"Ba 5p": {"electrons_per_atom": 6.0, "centre_eV": -13.47, "lower_mark_eV": -13.7, "upper_mark_eV": -12.4}, "Pt 5d": {"electrons_per_atom": 9.2, "centre_eV": -3.32, "lower_mark_eV": -5.0, "upper_mark_eV": -1.7}, "Zn 3d": {"electrons_per_atom": 10.0, "centre_eV": -7.4, "lower_mark_eV": -7.5, "upper_mark_eV": -7.1}, "Sb 5s": {"electrons_per_atom": 1.7, "centre_eV": -9.97, "lower_mark_eV": -11.3, "upper_mark_eV": -3.9}, "Sb 5p": {"electrons_per_atom": 3.7, "centre_eV": -3.73, "lower_mark_eV": -6.1, "upper_mark_eV": -0.6}}, "states_at_the_fermi_level_per_eV_per_atom": 0.44, "mean_states_per_eV_per_atom_in_ranges_from_the_fermi_level": {"−1.5 to 0 eV": 0.53, "−0.3 to 0 eV": 0.4, "0 to 0.3 eV": 0.43, "0 to 1.5 eV": 0.39}, "shares_at_the_fermi_level_percent": {"Sb 5p": 32, "Pt 5d": 30, "Ba 5d": 21, "Sb 5s": 2, "the rest": 14}, "states_at_the_fermi_level_per_eV_per_atom_of_its_element": {"Ba 5d": 0.47, "Pt 5d": 0.33, "Zn 3d": 0.006, "Sb 5s": 0.032, "Sb 5p": 0.47}}, "ground_state": {"method": "r²SCAN", "program": "our DFT code", "energy_above_hull_meV_per_atom": 29, "magnetic_order": "none"}, "notes_on_the_results": {"notes": ["Within 1.5 eV of the Fermi level the density of states, per eV and atom and averaged over about 0.1 eV, is highest (0.69) at −1.05 eV. It stays above half of that from −1.73 to +0.33 eV, which reaches beyond those 1.5 eV. Within 1.5 eV of the Fermi level it is lowest (0.26) at the upper end of that range."]}, "run_times": {"this_property": ["Our DFT code, r²SCAN single point with density of states, 2 runs (10 atoms, 256 k-points, 1,372-point k-mesh for the density of states): 37 to 45 s each on 16 vCPUs (AMD EPYC).", "Of these, the runs added for the analysis of the shells (methods run: r²SCAN) used 12 vCPU-minutes.", "Of these, the runs added for the analysis of the Fermi level (methods run: r²SCAN) used 9.9 vCPU-minutes.", "A calculation may also rest on runs that weren't added for it."]}}